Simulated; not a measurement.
{"formula": "SrCa2(TeO3)3", "space_group": "P2_1", "property": "refractive index and optical absorption", "method": {"name": "r²SCAN by independent particles, moved to HSE06's gap, without excitons, local fields, phonons or spin–orbit coupling", "program": "dft", "known_error": "In our tests on 54 crystals with direct gaps over 1.2 eV, it missed the refractive index measured below the gap by 3% on average, while Abbe numbers were about a quarter too high, and absorption near the edge was often only half the measured."}, "notes": ["If p, d or f levels of Te form a band edge, spin–orbit coupling mixes them, which can brighten a weak or forbidden transition, though not one that parity forbids.", "The remaining notes are on the crystal's structure and ground state.", "The gap in r²SCAN is typically 20 to 30% too narrow, by our tests."], "values": {"refractive_index_at_long_wavelengths": 1.83, "electronic_permittivity": 3.36, "refractive_index_at_589_nm": 1.87, "refractive_index_at_589_nm_by_polarisation": {"at 33° from a": 1.83, "at 13° from c": 1.88, "along b": 1.91}, "birefringence_at_long_wavelengths": 0.073, "birefringence_at_589_nm": 0.081, "abbe_number": 29, "onset_of_direct_absorption_at_1_per_μm_eV": 4.82, "onset_above_band_gap_eV": 0.21, "onset_of_direct_absorption_at_10_per_μm_eV": 4.99, "direct_absorption_at_589_nm_per_μm": 0, "efficiency_of_an_ideal_solar_cell_0.5_μm_thick_by_direct_absorption_percent": 0.0}, "structure": {"cell": {"a": 8.726, "b": 5.718, "c": 11.349, "beta": 109.95}, "sites": [["Sr", "2a", 0.0057, 0, 0.1392], ["Ca", "2a", 0.0205, 0.9427, 0.6155], ["Ca", "2a", 0.302, 0.9937, 0.9482], ["Te", "2a", 0.2585, 0.4967, 0.1712], ["Te", "2a", 0.3072, 0.9174, 0.4798], ["Te", "2a", 0.3325, 0.4389, 0.7534], ["O", "2a", 0.0773, 0.4323, 0.2172], ["O", "2a", 0.1598, 0.1483, 0.4845], ["O", "2a", 0.1629, 0.2394, 0.7538], ["O", "2a", 0.1714, 0.7312, 0.0522], ["O", "2a", 0.1819, 0.6822, 0.5158], ["O", "2a", 0.2038, 0.2553, 0.0514], ["O", "2a", 0.2358, 0.7094, 0.7911], ["O", "2a", 0.2655, 0.8826, 0.3095], ["O", "2a", 0.4633, 0.3389, 0.9137]], "relaxed_in": "r²SCAN", "starting_structure": "a calculated one from the Materials Project"}, "ground_state": {"method": "r²SCAN", "program": "dft", "energy_above_hull_meV_per_atom": 6, "magnetic_order": "none"}, "notes_on_the_results": {"notes": ["Every transition is moved up by 0.83 eV, which makes the least direct gap 4.61 eV, as in HSE06. That is also its band gap.", "The transition across r²SCAN's least direct gap, at Γ, is weak: its Kane energy 2|p|²/m is 0.05 eV, as a mean over polarisations. The first transition at that point whose mean Kane energy is 1 eV or more lies 1.23 eV higher.", "The polarisations' onsets lie close together: their spread, from where one reaches 1 per μm to where all do, is 0.05 eV.", "Up to 12 eV, the mean ε₂, smoothed by 0.1 eV, has peaks of 3.2 at 6.4 eV, 4.3 at 9.4 eV and 2.7 at 11.6 eV.", "The onsets share the error of HSE06's gap. In our tests on crystals other than halides to which it gave 4 to 6 eV, HSE06 missed 14 measured band gaps by 0.4 eV on average, nearly always too narrow, and 28 edges of absorption by as much, either way."]}, "run_times": {"this_property": ["HSE06 single point with band energies (30 atoms, 12 k-points, bands at 7 k-points): 61 s on 16 vCPUs (AMD EPYC).", "r²SCAN single point with independent-particle optics (30 atoms, 36 k-points, 18-point k-mesh for the optics, 268 bands, k·p interpolation between the k-points): 64 s on 16 vCPUs (AMD EPYC).", "r²SCAN single point with independent-particle optics (30 atoms, 36 k-points, 1 k-point for the optics, 88 empty bands): 35 s on 16 vCPUs (AMD EPYC).", "Together these used 43 vCPU-minutes."]}}